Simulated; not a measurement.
{"property": "capture of carriers at a defect's level", "host": "β-Ga₂O₃", "formula": "Ga2O3", "space_group": "C2/m", "defect": "Hf on a site of Ga next to N on a site of O", "symbol": "Hf_Ga–N_O", "level": "(+1/0)", "lies_on": "site 2 of Ga's 2 kinds (6 O at a mean 2.00 Å in the crystal) and site 2 of O's 3 kinds (4 Ga at a mean 2.01 Å in the crystal)", "method": "Every value is calculated by DFT, and not measured, in our plane-wave PAW DFT code. Each is under its method's name: the screened hybrid HSE06; DD-r²SCAN, which is r²SCAN with a share of 1/ε∞ = 0.265 of unscreened exact exchange; the middle-range hybrid HISS; or plain r²SCAN, whose gap is too narrow. The cell has 170 sites, on r²SCAN's lattice, with one mean-value k-point and smooth cutoffs centred on 510 eV (HSE06 and HISS) and 540 eV (DD-r²SCAN and r²SCAN). Each charge's start came from a search of many sites, shapes and spins in r²SCAN and HSE06, on an earlier build. HSE06 relaxed those starts. To find two states that a downhill path joins, one charge's structure is then given the other charge and relaxed. Each method relaxed both states at those spins, and followed each along the line through the minima, with closed shells kept unpolarised. Lower electronic states were searched for at both minima's structures, and not at the other points. The points take a looser SCF tolerance than the default, which moved a test's energy by under 0.2 meV. Where the carrier leaves its orbital on the defect, the difference of the two curves is extended as a straight line. Levels have Kumagai and Oba's correction (Phys. Rev. B 89, 195205), and count from that method's own band edges. The ions beyond the cell are added, as a second vibration that a point charge displaces, to the relaxation energies, Huang–Rhys factors, light, barriers and cross-sections. Cross-sections follow Alkauskas, Yan and Van de Walle (Phys. Rev. B 90, 075202), on each method's anharmonic curves. All take HSE06's electron–phonon coupling with the bands within 26 meV of the edge, uncorrected for the cell's charge, and a point charge's Sommerfeld factor at HSE06's harmonic mean mass. That analysis is by our own code. There is no spin–orbit coupling, dispersion term, vibrational entropy or narrowing of the gap by vibrations.", "lab_check": {"result": "This kind missed most of the marks that were set before it was compared with measurements. Only its levels passed. The figures are HSE06's, mostly for Si, Ge and GaN, and no gate oxide or silicon nitride was checked.", "levels": "Passed in HSE06 and DD-r²SCAN, and missed in the other two. 55 of 57 were found, and missed by 0.13 eV on average (10% of the gap), and by up to 0.67. DD-r²SCAN's missed by 0.13, HISS's by 0.18 and r²SCAN's by 0.28. Differences within a host missed by 0.14 eV, which is 90% of their mean size, though those over 0.2 eV had the right sign in 93% of pairs. The only three in oxides (Ga₂O₃ and ZnO) were all about 0.4 eV too shallow (34 to 71% of their depth). HSE06's gaps of GaN and AlN are 8% too narrow, and the other hybrids' 5 to 16% too wide. Oxides' gaps may be further off.", "relaxation_energies": "Missed. 20 were too large by 0.17 eV on average (53% of the measured mean), as an offset and not a factor, and the other hybrids' were larger still. In GaN about 0.07 eV of that comes from how the measured ones are defined. Changes within a host were good to 28%, and those over 0.1 eV had the right sign in 96% of pairs. Ten phonon energies were 37% too low, largely as they leave out the ions beyond the cell.", "light": "Missed. All 16 energies were too low, by 0.45 eV on average (17%; DD-r²SCAN's missed by 12% and HISS's by 11%) and by up to 1.3 in ZnO, though changes over 0.2 eV within a host all had the right sign. Ten widths in GaN were within 11% on average, but their order was unreliable.", "cross_sections": "Missed badly. 30 of 44 got a value. The 16 that release under three times their relaxation energy were off by a median factor of 10, and by up to 10⁵. The other 14 were off by a median factor of about 6,000, and by up to 10¹⁰ or more, nearly all too low, as were all 7 at attractive centres.", "barriers": "Missed. The cross-sections' own had a value for only 11, which missed by 0.02 eV on average, or as much as their size. Of the 16 classical barriers on the curves, 8 were under 0.1 eV, and the rest were 0.12 to 2.3 eV. So a high barrier or a small cross-section here doesn't show that the real capture is slow."}, "known_error": "A random sample, of 69 levels of 25 defects, was repeated in HSE06 in a cell about twice as large, at one k-point. In gaps over 2 eV the levels moved by 0.3% of the gap on average, the relaxation energies by 1.5% of their mean and the barriers by 5% of theirs. In narrower gaps those were 1.3%, 7% and 27%, the last mostly in a few cases. Cross-sections typically moved under twofold, but at worst by over 10⁵ (in Ge). By the later, fuller set of those repeats, about one in nine distances between the minima, and one in seven Huang–Rhys factors, moved by 10% or more. Searching 26 crossings in all coordinates changed their barriers by about 20% of their mean, and lowered 5 by over 0.1 eV. In a small cell, VASP's HSE06 repeated 172 sums of the two relaxation energies to 0.3% of their mean in the wider gaps, and to 0.5% in the narrower. In one more it ended in another electronic state, and was 55% higher. A barrier that rests on an extended curve is rough. Searching 61 defects again, with three times the random moves, found a lower state at 7 of their 183 stable charges (4%).", "definitions": "Q is the mass-weighted distance along the straight line from the higher charge's minimum (x = 0) to the lower's (x = 1). A charge's relaxation energy is its energy at the other's structure above its own minimum. Its phonon energy is from the cell's curvature along Q about that minimum, and its Huang–Rhys factor counts the phonons in its relaxation. A barrier on the curves is the least classical energy at which the two states meet, with the carrier at its band's edge. Tunnelling or a crossing off the line can make a real activation energy far lower, and a repulsive centre's field adds to it. Marcus's is (released − λ)²/4λ, for the mean relaxation energy λ, where the two are within twofold. A capture is inverted if it releases more than the final charge's relaxation energy. Light's energies are vertical ones, between the level and that band's edge. They're given where they lie in the gap and both charges keep the carrier on the defect, and don't show that it glows. A width is at half height, for a Gaussian. It takes one vibration along the line for all those in the cell, and so is narrower than they would give wherever soft and stiff ones both take part. A cross-section is for direct capture by many phonons alone, into one final structure, and is the coefficient over √(3kT/m), with the density-of-states mass. It leaves out capture through excited or hydrogen-like states, other vibrations, Auger capture and light, so a real one can be far larger. The carrier is taken to be in its band, though many oxides trap holes by themselves. A host's atom between the sites, with an empty site beside it, has sometimes just swung aside by about 1 Å, with its bonds whole. A small v is a vacancy.", "notes_with_values_in_HSE06_unless_they_name_another_method": ["In this host HSE06 traps a hole with no defect, about 0.24 eV from its band's edge. So a defect binds one only by as much as its level is deeper than that.", "Some of these results are doubtful; see the notes after them."], "band_gap_eV": {"HSE06": 4.21, "DD-r²SCAN": 5.54, "HISS": 5.39, "r²SCAN": 3.02}, "level_above_valence_band_eV": {"HSE06": 1.17, "DD-r²SCAN": 1.99, "HISS": 1.88, "r²SCAN": 0.41}, "distance_between_the_minima_u½Å": {"HSE06": 3.38, "DD-r²SCAN": 3.54, "HISS": 3.64, "r²SCAN": 3.11}, "longest_move_of_an_atom_Å": {"HSE06": 0.23, "DD-r²SCAN": 0.25, "HISS": 0.26, "r²SCAN": 0.21}, "part_of_each_relaxation_energy_from_ions_beyond_the_cell_eV": 0.3, "states": [{"charge": 1, "net_spin_μB": 1, "structure_in_HSE06": "One N lies on a 4-fold site of O, with 3 Ga at 1.89 to 2.44 Å and 1 Hf at 2.20 Å. One Hf lies on a 6-fold site of Ga, with 5 O at 2.01 to 2.17 Å and 1 N at 2.20 Å. Those two atoms are 2.20 Å apart.", "relaxation_is_a_rough_one_from_an_extended_curve_in": "r²SCAN", "relaxation_energy_eV": {"HSE06": 1.13, "DD-r²SCAN": 1.3, "HISS": 1.39, "r²SCAN": 0.87}, "phonon_energy_meV": {"HSE06": 26, "DD-r²SCAN": 27, "HISS": 27, "r²SCAN": 24}, "Huang_Rhys_factor": {"HSE06": 36.0, "DD-r²SCAN": 41.0, "HISS": 44.0, "r²SCAN": 27.0}}, {"charge": 0, "net_spin_μB": 0, "structure_in_HSE06": "One N lies on a 4-fold site of O, with 3 Ga at 1.86 to 2.00 Å and 1 Hf at 2.10 Å. One Hf lies on a 6-fold site of Ga, with 5 O at 2.01 to 2.19 Å and 1 N at 2.10 Å. Those two atoms are 2.10 Å apart.", "relaxation_energy_eV": {"HSE06": 1.54, "DD-r²SCAN": 1.66, "HISS": 1.73, "r²SCAN": 1.34}, "phonon_energy_meV": {"HSE06": 35, "DD-r²SCAN": 36, "HISS": 36, "r²SCAN": 34}, "Huang_Rhys_factor": {"HSE06": 39.0, "DD-r²SCAN": 42.0, "HISS": 43.0, "r²SCAN": 34.0}}], "electron_capture": {"reaction": "Hf_Ga–N_O(+1) + e⁻ → Hf_Ga–N_O(0)", "centre": "attractive", "energy_released_eV": {"HSE06": 3.03, "DD-r²SCAN": 3.55, "HISS": 3.51, "r²SCAN": 2.61}, "Marcus's_barrier_eV": {"HSE06": 0.54, "DD-r²SCAN": 0.72, "HISS": 0.61, "r²SCAN": 0.51}, "emitted_light_eV": {"HSE06": 1.49, "DD-r²SCAN": 1.89, "HISS": 1.78, "r²SCAN": 1.26}, "its_width_at_0_K_eV": {"HSE06": 0.57, "DD-r²SCAN": 0.58, "HISS": 0.58, "r²SCAN": 0.55}, "absorbed_light_that_frees_the_carrier_eV": {"HSE06": 4.16, "DD-r²SCAN": 4.85, "HISS": 4.9}, "doubts_on_the_cross_section": "With the coupling at Hf_Ga–N_O(+1) instead, HSE06 gives 4.7e-20 cm². An attractive centre often captures much faster through its hydrogen-like states.", "direct_multiphonon_cross_section_at_300_K_cm²": {"HSE06": 9.4e-22, "DD-r²SCAN": 4.3e-24, "HISS": 2.1e-23, "r²SCAN": 1.1e-20}, "its_range_among_the_hybrids_in_decades": 2.3, "in_HSE06": {"coupling_eV_per_u½Å": 0.0004, "coupling_taken_at": "Hf_Ga–N_O(0)", "Sommerfeld_factor_at_300_K": 7.7, "coefficient_at_300_K_cm³_per_s": 2.1e-14, "cross_section_cm²": {"150 K": 1.1e-22, "450 K": 5.6e-21}, "its_activation_energy_near_300_K_eV": 0.11}}, "hole_capture": {"reaction": "Hf_Ga–N_O(0) + h⁺ → Hf_Ga–N_O(+1)", "centre": "neutral", "energy_released_eV": {"HSE06": 1.17, "DD-r²SCAN": 1.99, "HISS": 1.88, "r²SCAN": 0.41}, "barrier_rests_on_an_extended_curve_in": "r²SCAN", "barrier_on_the_curves_eV": {"HSE06": 0.0, "HISS": 0.08, "r²SCAN": 0.08}, "Marcus's_barrier_eV": {"HSE06": 0.0, "DD-r²SCAN": 0.04, "HISS": 0.02, "r²SCAN": 0.11}, "emitted_light_eV": {"DD-r²SCAN": 0.69, "HISS": 0.49}, "its_width_at_0_K_eV": {"DD-r²SCAN": 0.48}, "absorbed_light_that_frees_the_carrier_eV": {"HSE06": 2.71, "DD-r²SCAN": 3.66, "HISS": 3.61, "r²SCAN": 1.76}, "direct_multiphonon_cross_section_at_300_K_cm²": {"HSE06": 3.9e-15, "DD-r²SCAN": 8.3e-17, "HISS": 6.3e-16, "r²SCAN": 2.1e-16}, "its_range_among_the_hybrids_in_decades": 1.7, "in_HSE06": {"coupling_eV_per_u½Å": 0.0083, "coupling_taken_at": "Hf_Ga–N_O(+1)", "Sommerfeld_factor_at_300_K": 1.0, "coefficient_at_300_K_cm³_per_s": 2.4e-08, "cross_section_cm²": {"150 K": 6e-15, "450 K": 2.9e-15}, "its_activation_energy_near_300_K_eV": -0.02}}, "agreement_between_methods": {"the_level_lies": {"in the gap's lower half": "HSE06, DD-r²SCAN, HISS and r²SCAN"}, "the_lower_barrier_on_the_curves_is": {"the hole's": "HSE06, DD-r²SCAN, HISS and r²SCAN"}, "the_electron's_capture_is": {"inverted": "HSE06, DD-r²SCAN, HISS and r²SCAN"}, "the_hole's_capture_is": {"inverted": "HSE06, DD-r²SCAN and HISS", "not inverted": "r²SCAN"}, "range_of_λ_among_the_hybrids_as_percent_of_its_mean": 15}, "atoms_in_HSE06": {"orbital_that_takes_the_carrier": "By Löwdin's projections at x = 0.5 and one k-point, which can make like atoms differ, it has 62% on N1 (mostly p), and 2% on the half of the atoms that is furthest from the defect.", "bonds_and_near_distances_that_change_most_Å_from_+1_to_0": ["Ga3–N1 2.445 → 1.996", "Ga3–O1 1.955 → 2.060", "N1–Hf1 2.198 → 2.101", "O8–Ga3 1.865 → 1.957", "Ga5–O7 2.130 → 2.052", "O6–Ga4 2.112 → 2.041"], "columns": "atom | place at x = 0, in Å from the defect's middle | move to x = 1, in Å | moments at x = 0 and 1, in μB | Bader charges likewise", "nearest_atoms": ["N1 | -0.07 -0.71 0.84 | 0.00 -0.17 -0.15 | 0.70 0.00 | -1.26 -1.72", "Hf1 | 0.07 0.71 -0.84 | -0.01 -0.07 0.08 | 0.03 0.00 | 2.75 2.73", "Ga1 | -1.51 -0.81 2.05 | 0.08 -0.03 -0.10 | 0.03 0.00 | 1.92 1.91", "Ga2 | 1.79 -0.87 1.46 | -0.07 0.00 -0.01 | 0.02 0.00 | 2.01 1.99", "O1 | 0.40 -0.94 -1.96 | 0.05 0.04 -0.05 | 0.02 0.00 | -1.34 -1.36", "O2 | 0.40 2.35 -1.97 | -0.01 -0.03 0.02 | 0.00 0.00 | -1.35 -1.37", "O3 | -1.95 0.71 -1.08 | -0.01 -0.01 -0.02 | 0.00 0.00 | -1.36 -1.36", "O4 | 2.02 0.76 -0.08 | 0.02 0.04 0.00 | 0.01 0.00 | -1.37 -1.38", "O5 | -0.12 2.23 0.70 | 0.00 0.03 0.00 | 0.02 0.00 | -1.37 -1.38", "Ga3 | 0.10 -2.50 -0.82 | -0.06 0.12 0.19 | 0.04 0.00 | 2.02 2.00", "O6 | 1.92 -2.36 -0.07 | 0.06 -0.06 0.03 | 0.02 0.00 | -1.34 -1.35", "O7 | -0.11 -3.85 0.67 | -0.01 -0.07 0.04 | 0.02 0.00 | -1.34 -1.35", "Ga4 | 1.79 -3.89 1.37 | 0.01 0.01 -0.01 | 0.00 0.00 | 2.05 2.06", "O8 | 0.41 -3.96 -1.94 | -0.04 0.10 0.08 | 0.00 0.00 | -1.34 -1.34", "Ga5 | 0.06 -5.45 -0.73 | -0.01 0.06 0.01 | 0.00 0.00 | 2.05 2.05"]}, "curves_in_HSE06": {"columns": "x | Q in u½Å | the cell's energy in eV above its own minimum, of Hf_Ga–N_O(+1) | of Hf_Ga–N_O(0). Brackets mark a point that the curve leaves out, as one charge's electrons are changing their state there or before it, and a dash one that wasn't obtained.", "points": ["-1.63 | -5.53 | 2.603 | (6.644)", "-1.21 | -4.09 | 1.405 | 4.940", "-0.80 | -2.71 | 0.606 | 3.471", "-0.40 | -1.34 | 0.146 | 2.233", "0.00 | 0.00 | 0.000 | 1.243", "0.25 | 0.85 | 0.056 | 0.744", "0.50 | 1.69 | 0.221 | 0.355", "0.75 | 2.54 | 0.485 | 0.097", "1.00 | 3.38 | 0.834 | 0.000", "1.31 | 4.42 | (1.383) | 0.186", "1.54 | 5.21 | – | 0.645", "1.76 | 5.95 | – | 1.454", "1.96 | 6.64 | – | 2.666"]}, "host_crystal": {"primitive_cell_Å": ["0.0000 3.0398 0.0000", "-1.3888 0.0000 5.6410", "6.1283 -1.5199 0.0022"], "supercell_matrix": [[-2, -2, -1], [-4, 1, 0], [1, -1, -2]], "nearest_image_Å": 12.6, "means_over_directions_in_r²SCAN": {"optical_permittivity": 3.78, "static_permittivity": 11.0, "mean_longitudinal_optical_phonon_meV": 80}, "masses_of_one_band_and_valley_in_HSE06": {"electron": {"density_of_states": 0.27, "harmonic_mean": 0.27}, "hole": {"density_of_states": 3.7, "harmonic_mean": 3.6}}}, "notes_on_the_results": {"notes_with_values_in_HSE06_unless_they_name_another_method": ["This Hf_Ga–N_O(+1) lies 0.52 eV above the lowest that was found at that charge, which lies on site 2 of Ga's 2 kinds (6 O at a mean 2.00 Å in the crystal) and site 3 of O's 3 kinds (3 Ga at a mean 1.87 Å in the crystal). The level between the two charges' lowest states, which needs a change of site, is at 1.70 eV from the valence band's edge.", "In the search for starts this pair at +1 lay above its separated parts at every Fermi level, so there it isn't bound, and would last only while they can't move."]}, "run_times": ["HSE06 relaxation and search for lower electronic states in our DFT code, 4 runs (170 atoms): 25 to 51 s each on one H100.", "HSE06 in our DFT code: both charges' relaxations, the points of both curves, and the searches for lower electronic states (170 atoms): 208 s on one H100.", "HSE06 relaxation of the perfect supercell, and band edges in the primitive cell, in our DFT code (170 atoms): 19 s on one H200.", "HSE06 electron–phonon couplings with the band edges in our DFT code (170 atoms): 192 s on one H100.", "DD-r²SCAN in our DFT code: both charges' relaxations, the points of both curves, and the searches for lower electronic states (170 atoms): 292 s on one H100.", "DD-r²SCAN relaxation of the perfect supercell, and band edges in the primitive cell, in our DFT code (170 atoms): 17 s on one H200.", "HISS in our DFT code: both charges' relaxations, the points of both curves, and the searches for lower electronic states (170 atoms): 409 s on one H100.", "HISS relaxation of the perfect supercell, and band edges in the primitive cell, in our DFT code (170 atoms): 51 s on one H200.", "r²SCAN in our DFT code: both charges' relaxations, the points of both curves, and the searches for lower electronic states (170 atoms): 1,157 s on 32 vCPUs (AMD EPYC 9755).", "r²SCAN relaxation of the perfect supercell, and band edges in the primitive cell, in our DFT code (170 atoms): 20 s on 32 vCPUs (AMD EPYC)."]}